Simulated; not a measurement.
{"series": "dissociative adsorption, as the reaction changes (crystal: AlN; face: (10-10); cover of the other sites: none; at two bonded surface atoms (bare Al and bare N))", "what_changes": "the reaction", "about": "These values are gathered from the members' own records, and the series may have further members that aren't given here. A pair of members is compared in the methods that have both. The methods disagree on it if two put it in opposite orders, each by more than any stated margin, and it's otherwise too close to tell if one is within that margin. Signs are counted likewise. A percentage is null where the mean size is within the margin. Agreement between methods doesn't show that they're right.", "quantities": [{"quantity": "the barrier from the lowest earlier minimum on the surface to the saddle, in eV", "methods_and_checks": ["Plane-wave PAW DFT on slabs in VASP 6.6.1, with no zero-point terms. A learned potential proposed the structures, r²SCAN+rVV10 converged them, and any other method is a single point on those. This sort of step missed our check against measurements. Against 3 measured activation energies of hydrides' and HCl's sticking on Si(001) and Ge(001), with zero-point terms added and the lowest of our mechanisms for each, r²SCAN+rVV10 was off by 0.33 eV on average (98% of their mean size), and too low in each. On the same structures the error was 0.26 eV (77%) in HSE06-D3(BJ), 0.21 eV (62%) in rev-vdW-DF2, 0.19 eV (57%) in RPBE. An apparent activation energy of sticking is only a rough measure of the saddle's energy from the gas. These checks, and any counts of repeated searches, are from calculations in our DFT code, another code. On our DFT code's structures for 81 cases, VASP's barriers and energies differed from that code's by a mean 0.016 eV in r²SCAN+rVV10 (1.4% of their mean size), by 0.009 eV or less in HSE06-D3(BJ) and RPBE (under 1%), and by 0.031 eV in rev-vdW-DF2 (3%). In the 38 quickest of 64 cases that were repeated whole, r²SCAN+rVV10's values differed by a median 0.013 eV (1%). But three of those searches ended with another path or site, and had values up to fourfold, or 1.5 eV, apart. RPBE has no dispersion term, so can put a state that dispersion binds, as it does a large adsorbed molecule, far too high. The methods' agreement is therefore also counted without it."], "members": [{"member": "AsH₃(g) → AsH₂* + H*", "r²SCAN+rVV10": 0.82, "HSE06-D3(BJ)": 0.85, "rev-vdW-DF2": 0.78, "RPBE": 0.76}, {"member": "B(C₂H₅)₃(g) → B(C₂H₅)₂* + C₂H₅*", "r²SCAN+rVV10": 0.0, "HSE06-D3(BJ)": 0.02, "rev-vdW-DF2": 0.01, "RPBE": 0.0}, {"member": "CBr₄(g) → CBr₃* + Br*", "note": "No path was found."}, {"member": "NH₂N(CH₃)₂(g) → NH₂* + N(CH₃)₂*", "note": "Its own record lists a doubt.", "r²SCAN+rVV10": 2.99, "HSE06-D3(BJ)": 3.34, "rev-vdW-DF2": 2.93, "RPBE": 2.85}, {"member": "PH₃(g) → PH₂* + H*", "r²SCAN+rVV10": 0.85, "HSE06-D3(BJ)": 0.87, "rev-vdW-DF2": 0.83, "RPBE": 0.83}, {"member": "SiH₂Cl₂(g) → SiH₂Cl* + Cl*", "note": "A path with no barrier was found. "}, {"member": "Si₂H₆(g) → SiH₃* + SiH₃*", "note": "Other bonds changed too, so its value isn't this step's."}, {"member": "Zn(C₂H₅)₂(g) → ZnC₂H₅* + C₂H₅*", "note": "A path with no barrier was found."}], "agreement": {"margin": 0.03, "all methods but RPBE": {"on_each_member's_sign": {"agree": 3, "disagree": 0, "too_close_to_tell": 1}, "on_each_pair's_order": {"agree": 5, "disagree": 0, "too_close_to_tell": 1}}, "all methods": {"on_each_member's_sign": {"agree": 3, "disagree": 0, "too_close_to_tell": 1}, "on_each_pair's_order": {"agree": 5, "disagree": 0, "too_close_to_tell": 1}}, "HSE06-D3(BJ) against r²SCAN+rVV10": {"on_each_member's_sign": {"agree": 3, "disagree": 0, "too_close_to_tell": 1}, "on_each_pair's_order": {"agree": 5, "disagree": 0, "too_close_to_tell": 1}, "mean_difference": 0.105, "mean_absolute_difference_as_percent_of_the_mean_size": 9.0, "mean_absolute_difference_in_changes_between_members_as_percent_of_their_mean_size": 11.1}, "rev-vdW-DF2 against r²SCAN+rVV10": {"on_each_member's_sign": {"agree": 3, "disagree": 0, "too_close_to_tell": 1}, "on_each_pair's_order": {"agree": 5, "disagree": 0, "too_close_to_tell": 1}, "mean_difference": -0.0275, "mean_absolute_difference_as_percent_of_the_mean_size": 2.8, "mean_absolute_difference_in_changes_between_members_as_percent_of_their_mean_size": 2.6}, "RPBE against r²SCAN+rVV10": {"on_each_member's_sign": {"agree": 3, "disagree": 0, "too_close_to_tell": 1}, "on_each_pair's_order": {"agree": 5, "disagree": 0, "too_close_to_tell": 1}, "mean_difference": -0.055, "mean_absolute_difference_as_percent_of_the_mean_size": 4.7, "mean_absolute_difference_in_changes_between_members_as_percent_of_their_mean_size": 5.1}}}, {"quantity": "the largest rise on the whole way from the reactants to the products, any desorption included, in eV", "methods_and_checks": ["Plane-wave PAW DFT on slabs in VASP 6.6.1, with no zero-point terms. A learned potential proposed the structures, r²SCAN+rVV10 converged them, and any other method is a single point on those. This sort of step missed our check against measurements. Against 3 measured activation energies of hydrides' and HCl's sticking on Si(001) and Ge(001), with zero-point terms added and the lowest of our mechanisms for each, r²SCAN+rVV10 was off by 0.33 eV on average (98% of their mean size), and too low in each. On the same structures the error was 0.26 eV (77%) in HSE06-D3(BJ), 0.21 eV (62%) in rev-vdW-DF2, 0.19 eV (57%) in RPBE. An apparent activation energy of sticking is only a rough measure of the saddle's energy from the gas. These checks, and any counts of repeated searches, are from calculations in our DFT code, another code. On our DFT code's structures for 81 cases, VASP's barriers and energies differed from that code's by a mean 0.016 eV in r²SCAN+rVV10 (1.4% of their mean size), by 0.009 eV or less in HSE06-D3(BJ) and RPBE (under 1%), and by 0.031 eV in rev-vdW-DF2 (3%). In the 38 quickest of 64 cases that were repeated whole, r²SCAN+rVV10's values differed by a median 0.013 eV (1%). But three of those searches ended with another path or site, and had values up to fourfold, or 1.5 eV, apart. RPBE has no dispersion term, so can put a state that dispersion binds, as it does a large adsorbed molecule, far too high. The methods' agreement is therefore also counted without it."], "members": [{"member": "AsH₃(g) → AsH₂* + H*", "r²SCAN+rVV10": 0.82, "HSE06-D3(BJ)": 0.85, "rev-vdW-DF2": 0.78, "RPBE": 0.76}, {"member": "B(C₂H₅)₃(g) → B(C₂H₅)₂* + C₂H₅*", "r²SCAN+rVV10": 0.0, "HSE06-D3(BJ)": 0.02, "rev-vdW-DF2": 0.01, "RPBE": 0.0}, {"member": "CBr₄(g) → CBr₃* + Br*", "note": "No path was found."}, {"member": "NH₂N(CH₃)₂(g) → NH₂* + N(CH₃)₂*", "note": "Its own record lists a doubt.", "r²SCAN+rVV10": 2.99, "HSE06-D3(BJ)": 3.34, "rev-vdW-DF2": 2.93, "RPBE": 2.85}, {"member": "PH₃(g) → PH₂* + H*", "r²SCAN+rVV10": 0.85, "HSE06-D3(BJ)": 0.87, "rev-vdW-DF2": 0.83, "RPBE": 0.83}, {"member": "SiH₂Cl₂(g) → SiH₂Cl* + Cl*", "note": "A path with no barrier was found. The rise from the adsorbed complex is unknown."}, {"member": "Si₂H₆(g) → SiH₃* + SiH₃*", "note": "Other bonds changed too, so its value isn't this step's."}, {"member": "Zn(C₂H₅)₂(g) → ZnC₂H₅* + C₂H₅*", "note": "No saddle was found.", "r²SCAN+rVV10": 0.0}], "agreement": {"margin": 0.03, "all methods but RPBE": {"on_each_member's_sign": {"agree": 3, "disagree": 0, "too_close_to_tell": 1}, "on_each_pair's_order": {"agree": 5, "disagree": 0, "too_close_to_tell": 1}}, "all methods": {"on_each_member's_sign": {"agree": 3, "disagree": 0, "too_close_to_tell": 1}, "on_each_pair's_order": {"agree": 5, "disagree": 0, "too_close_to_tell": 1}}, "HSE06-D3(BJ) against r²SCAN+rVV10": {"on_each_member's_sign": {"agree": 3, "disagree": 0, "too_close_to_tell": 1}, "on_each_pair's_order": {"agree": 5, "disagree": 0, "too_close_to_tell": 1}, "mean_difference": 0.105, "mean_absolute_difference_as_percent_of_the_mean_size": 9.0, "mean_absolute_difference_in_changes_between_members_as_percent_of_their_mean_size": 11.1}, "rev-vdW-DF2 against r²SCAN+rVV10": {"on_each_member's_sign": {"agree": 3, "disagree": 0, "too_close_to_tell": 1}, "on_each_pair's_order": {"agree": 5, "disagree": 0, "too_close_to_tell": 1}, "mean_difference": -0.0275, "mean_absolute_difference_as_percent_of_the_mean_size": 2.8, "mean_absolute_difference_in_changes_between_members_as_percent_of_their_mean_size": 2.6}, "RPBE against r²SCAN+rVV10": {"on_each_member's_sign": {"agree": 3, "disagree": 0, "too_close_to_tell": 1}, "on_each_pair's_order": {"agree": 5, "disagree": 0, "too_close_to_tell": 1}, "mean_difference": -0.055, "mean_absolute_difference_as_percent_of_the_mean_size": 4.7, "mean_absolute_difference_in_changes_between_members_as_percent_of_their_mean_size": 5.1}}}, {"quantity": "the saddle's energy from the gas, in eV", "methods_and_checks": ["Plane-wave PAW DFT on slabs in VASP 6.6.1, with no zero-point terms. A learned potential proposed the structures, r²SCAN+rVV10 converged them, and any other method is a single point on those. This sort of step missed our check against measurements. Against 3 measured activation energies of hydrides' and HCl's sticking on Si(001) and Ge(001), with zero-point terms added and the lowest of our mechanisms for each, r²SCAN+rVV10 was off by 0.33 eV on average (98% of their mean size), and too low in each. On the same structures the error was 0.26 eV (77%) in HSE06-D3(BJ), 0.21 eV (62%) in rev-vdW-DF2, 0.19 eV (57%) in RPBE. An apparent activation energy of sticking is only a rough measure of the saddle's energy from the gas. These checks, and any counts of repeated searches, are from calculations in our DFT code, another code. On our DFT code's structures for 81 cases, VASP's barriers and energies differed from that code's by a mean 0.016 eV in r²SCAN+rVV10 (1.4% of their mean size), by 0.009 eV or less in HSE06-D3(BJ) and RPBE (under 1%), and by 0.031 eV in rev-vdW-DF2 (3%). In the 38 quickest of 64 cases that were repeated whole, r²SCAN+rVV10's values differed by a median 0.013 eV (1%). But three of those searches ended with another path or site, and had values up to fourfold, or 1.5 eV, apart. RPBE has no dispersion term, so can put a state that dispersion binds, as it does a large adsorbed molecule, far too high. The methods' agreement is therefore also counted without it."], "members": [{"member": "AsH₃(g) → AsH₂* + H*", "r²SCAN+rVV10": -0.16, "HSE06-D3(BJ)": -0.3, "rev-vdW-DF2": -0.09, "RPBE": 0.36}, {"member": "B(C₂H₅)₃(g) → B(C₂H₅)₂* + C₂H₅*", "r²SCAN+rVV10": -2.09, "HSE06-D3(BJ)": -2.36, "rev-vdW-DF2": -1.91, "RPBE": -0.16}, {"member": "CBr₄(g) → CBr₃* + Br*", "note": "No path was found."}, {"member": "NH₂N(CH₃)₂(g) → NH₂* + N(CH₃)₂*", "note": "Its own record lists a doubt.", "r²SCAN+rVV10": 0.16, "HSE06-D3(BJ)": 0.51, "rev-vdW-DF2": 0.27, "RPBE": 1.29}, {"member": "PH₃(g) → PH₂* + H*", "r²SCAN+rVV10": -0.31, "HSE06-D3(BJ)": -0.41, "rev-vdW-DF2": -0.25, "RPBE": 0.25}, {"member": "SiH₂Cl₂(g) → SiH₂Cl* + Cl*", "note": "A path with no barrier was found. "}, {"member": "Si₂H₆(g) → SiH₃* + SiH₃*", "note": "Its own record lists a doubt. Its path starts with a bond already parted, so its barrier may be only a later part's. Its reaction energy is for the product in which SiH₃ goes to the Al atom and SiH₃ to the N atom, and its other values are for a path on which SiH₃ goes to the N atom and SiH₃ to the Al atom.", "r²SCAN+rVV10": -2.1, "HSE06-D3(BJ)": -2.38, "rev-vdW-DF2": -1.93, "RPBE": -0.99}, {"member": "Zn(C₂H₅)₂(g) → ZnC₂H₅* + C₂H₅*", "note": "A path with no barrier was found."}], "agreement": {"margin": 0.03, "all methods but RPBE": {"on_each_member's_sign": {"agree": 5, "disagree": 0}, "on_each_pair's_order": {"agree": 9, "disagree": 0, "too_close_to_tell": 1}}, "all methods": {"on_each_member's_sign": {"agree": 3, "disagree": 2}, "on_each_pair's_order": {"agree": 9, "disagree": 0, "too_close_to_tell": 1}}, "HSE06-D3(BJ) against r²SCAN+rVV10": {"on_each_member's_sign": {"agree": 5, "disagree": 0}, "on_each_pair's_order": {"agree": 9, "disagree": 0, "too_close_to_tell": 1}, "mean_difference": -0.088, "mean_absolute_difference_as_percent_of_the_mean_size": 23.7, "mean_absolute_difference_in_changes_between_members_as_percent_of_their_mean_size": 22.2}, "rev-vdW-DF2 against r²SCAN+rVV10": {"on_each_member's_sign": {"agree": 5, "disagree": 0}, "on_each_pair's_order": {"agree": 9, "disagree": 0, "too_close_to_tell": 1}, "mean_difference": 0.118, "mean_absolute_difference_as_percent_of_the_mean_size": 12.2, "mean_absolute_difference_in_changes_between_members_as_percent_of_their_mean_size": 5.3}, "RPBE against r²SCAN+rVV10": {"on_each_member's_sign": {"agree": 3, "disagree": 2}, "on_each_pair's_order": {"agree": 9, "disagree": 0, "too_close_to_tell": 1}, "mean_difference": 1.05, "mean_absolute_difference_as_percent_of_the_mean_size": 108.9, "mean_absolute_difference_in_changes_between_members_as_percent_of_their_mean_size": 52.6}}}, {"quantity": "the adsorption energy, in eV", "methods_and_checks": ["Plane-wave PAW DFT on slabs in VASP 6.6.1, with no zero-point terms. A learned potential proposed the structures, r²SCAN+rVV10 converged them, and any other method is a single point on those. This sort of step missed our check against measurements. Against 3 measured activation energies of hydrides' and HCl's sticking on Si(001) and Ge(001), with zero-point terms added and the lowest of our mechanisms for each, r²SCAN+rVV10 was off by 0.33 eV on average (98% of their mean size), and too low in each. On the same structures the error was 0.26 eV (77%) in HSE06-D3(BJ), 0.21 eV (62%) in rev-vdW-DF2, 0.19 eV (57%) in RPBE. An apparent activation energy of sticking is only a rough measure of the saddle's energy from the gas. These checks, and any counts of repeated searches, are from calculations in our DFT code, another code. On our DFT code's structures for 81 cases, VASP's barriers and energies differed from that code's by a mean 0.016 eV in r²SCAN+rVV10 (1.4% of their mean size), by 0.009 eV or less in HSE06-D3(BJ) and RPBE (under 1%), and by 0.031 eV in rev-vdW-DF2 (3%). In the 38 quickest of 64 cases that were repeated whole, r²SCAN+rVV10's values differed by a median 0.013 eV (1%). But three of those searches ended with another path or site, and had values up to fourfold, or 1.5 eV, apart. RPBE has no dispersion term, so can put a state that dispersion binds, as it does a large adsorbed molecule, far too high. The methods' agreement is therefore also counted without it."], "members": [{"member": "AsH₃(g) → AsH₂* + H*", "r²SCAN+rVV10": -0.98, "HSE06-D3(BJ)": -1.15, "rev-vdW-DF2": -0.87, "RPBE": -0.4}, {"member": "B(C₂H₅)₃(g) → B(C₂H₅)₂* + C₂H₅*", "r²SCAN+rVV10": -2.1, "HSE06-D3(BJ)": -2.38, "rev-vdW-DF2": -1.91, "RPBE": -0.15}, {"member": "CBr₄(g) → CBr₃* + Br*", "note": "Its own record lists a doubt.", "r²SCAN+rVV10": -1.31, "HSE06-D3(BJ)": -1.42, "rev-vdW-DF2": -1.31, "RPBE": -0.3}, {"member": "NH₂N(CH₃)₂(g) → NH₂* + N(CH₃)₂*", "note": "Its own record lists a doubt.", "r²SCAN+rVV10": -2.83, "HSE06-D3(BJ)": -2.83, "rev-vdW-DF2": -2.66, "RPBE": -1.57}, {"member": "PH₃(g) → PH₂* + H*", "r²SCAN+rVV10": -1.16, "HSE06-D3(BJ)": -1.28, "rev-vdW-DF2": -1.08, "RPBE": -0.58}, {"member": "SiH₂Cl₂(g) → SiH₂Cl* + Cl*", "note": "Its own record lists a doubt. In its adsorbed state a bond of the gas is already over 20% longer.", "r²SCAN+rVV10": -4.0, "HSE06-D3(BJ)": -4.26, "rev-vdW-DF2": -3.75, "RPBE": -2.67}], "agreement": {"margin": 0.03, "all methods but RPBE": {"on_each_member's_sign": {"agree": 6, "disagree": 0}, "on_each_pair's_order": {"agree": 15, "disagree": 0}}, "all methods": {"on_each_member's_sign": {"agree": 6, "disagree": 0}, "on_each_pair's_order": {"agree": 10, "disagree": 5}}, "HSE06-D3(BJ) against r²SCAN+rVV10": {"on_each_member's_sign": {"agree": 6, "disagree": 0}, "on_each_pair's_order": {"agree": 15, "disagree": 0}, "mean_difference": -0.157, "mean_absolute_difference_as_percent_of_the_mean_size": 7.6, "mean_absolute_difference_in_changes_between_members_as_percent_of_their_mean_size": 9.1}, "rev-vdW-DF2 against r²SCAN+rVV10": {"on_each_member's_sign": {"agree": 6, "disagree": 0}, "on_each_pair's_order": {"agree": 15, "disagree": 0}, "mean_difference": 0.133, "mean_absolute_difference_as_percent_of_the_mean_size": 6.5, "mean_absolute_difference_in_changes_between_members_as_percent_of_their_mean_size": 7.8}, "RPBE against r²SCAN+rVV10": {"on_each_member's_sign": {"agree": 6, "disagree": 0}, "on_each_pair's_order": {"agree": 10, "disagree": 5}, "mean_difference": 1.12, "mean_absolute_difference_as_percent_of_the_mean_size": 54.2, "mean_absolute_difference_in_changes_between_members_as_percent_of_their_mean_size": 44.7}}}, {"quantity": "the reaction energy, in eV", "methods_and_checks": ["Plane-wave PAW DFT on slabs in VASP 6.6.1, with no zero-point terms. A learned potential proposed the structures, r²SCAN+rVV10 converged them, and any other method is a single point on those. This sort of step missed our check against measurements. Against 3 measured activation energies of hydrides' and HCl's sticking on Si(001) and Ge(001), with zero-point terms added and the lowest of our mechanisms for each, r²SCAN+rVV10 was off by 0.33 eV on average (98% of their mean size), and too low in each. On the same structures the error was 0.26 eV (77%) in HSE06-D3(BJ), 0.21 eV (62%) in rev-vdW-DF2, 0.19 eV (57%) in RPBE. An apparent activation energy of sticking is only a rough measure of the saddle's energy from the gas. These checks, and any counts of repeated searches, are from calculations in our DFT code, another code. On our DFT code's structures for 81 cases, VASP's barriers and energies differed from that code's by a mean 0.016 eV in r²SCAN+rVV10 (1.4% of their mean size), by 0.009 eV or less in HSE06-D3(BJ) and RPBE (under 1%), and by 0.031 eV in rev-vdW-DF2 (3%). In the 38 quickest of 64 cases that were repeated whole, r²SCAN+rVV10's values differed by a median 0.013 eV (1%). But three of those searches ended with another path or site, and had values up to fourfold, or 1.5 eV, apart. RPBE has no dispersion term, so can put a state that dispersion binds, as it does a large adsorbed molecule, far too high. The methods' agreement is therefore also counted without it."], "members": [{"member": "AsH₃(g) → AsH₂* + H*", "r²SCAN+rVV10": -2.38, "HSE06-D3(BJ)": -2.59, "rev-vdW-DF2": -2.19, "RPBE": -1.75}, {"member": "B(C₂H₅)₃(g) → B(C₂H₅)₂* + C₂H₅*", "r²SCAN+rVV10": -2.63, "HSE06-D3(BJ)": -2.9, "rev-vdW-DF2": -2.47, "RPBE": -0.84}, {"member": "CBr₄(g) → CBr₃* + Br*", "note": "Its own record says why its value may be off, so it's left out here."}, {"member": "NH₂N(CH₃)₂(g) → NH₂* + N(CH₃)₂*", "note": "Its own record lists a doubt.", "r²SCAN+rVV10": -2.85, "HSE06-D3(BJ)": -2.9, "rev-vdW-DF2": -2.71, "RPBE": -1.75}, {"member": "PH₃(g) → PH₂* + H*", "r²SCAN+rVV10": -2.48, "HSE06-D3(BJ)": -2.67, "rev-vdW-DF2": -2.32, "RPBE": -1.83}, {"member": "SiH₂Cl₂(g) → SiH₂Cl* + Cl*", "note": "Its own record lists a doubt. In its adsorbed state a bond of the gas is already over 20% longer.", "r²SCAN+rVV10": -3.59, "HSE06-D3(BJ)": -3.81, "rev-vdW-DF2": -3.34, "RPBE": -2.34}, {"member": "Si₂H₆(g) → SiH₃* + SiH₃*", "note": "Its own record lists a doubt. Its path starts with a bond already parted, so its barrier may be only a later part's. Its reaction energy is for the product in which SiH₃ goes to the Al atom and SiH₃ to the N atom, and its other values are for a path on which SiH₃ goes to the N atom and SiH₃ to the Al atom.", "r²SCAN+rVV10": -2.88, "HSE06-D3(BJ)": -3.17, "rev-vdW-DF2": -2.73, "RPBE": -1.7}, {"member": "Zn(C₂H₅)₂(g) → ZnC₂H₅* + C₂H₅*", "note": "In RPBE another of its products lies lower.", "r²SCAN+rVV10": -2.89, "HSE06-D3(BJ)": -3.07, "rev-vdW-DF2": -2.57, "RPBE": -1.23}], "agreement": {"margin": 0.03, "all methods but RPBE": {"on_each_member's_sign": {"agree": 7, "disagree": 0}, "on_each_pair's_order": {"agree": 17, "disagree": 1, "too_close_to_tell": 3}}, "all methods": {"on_each_member's_sign": {"agree": 7, "disagree": 0}, "on_each_pair's_order": {"agree": 9, "disagree": 9, "too_close_to_tell": 3}}, "HSE06-D3(BJ) against r²SCAN+rVV10": {"on_each_member's_sign": {"agree": 7, "disagree": 0}, "on_each_pair's_order": {"agree": 18, "disagree": 0, "too_close_to_tell": 3}, "mean_difference": -0.201, "mean_absolute_difference_as_percent_of_the_mean_size": 7.2, "mean_absolute_difference_in_changes_between_members_as_percent_of_their_mean_size": 19.8}, "rev-vdW-DF2 against r²SCAN+rVV10": {"on_each_member's_sign": {"agree": 7, "disagree": 0}, "on_each_pair's_order": {"agree": 18, "disagree": 1, "too_close_to_tell": 2}, "mean_difference": 0.196, "mean_absolute_difference_as_percent_of_the_mean_size": 7.0, "mean_absolute_difference_in_changes_between_members_as_percent_of_their_mean_size": 16.4}, "RPBE against r²SCAN+rVV10": {"on_each_member's_sign": {"agree": 7, "disagree": 0}, "on_each_pair's_order": {"agree": 10, "disagree": 8, "too_close_to_tell": 3}, "mean_difference": 1.18, "mean_absolute_difference_as_percent_of_the_mean_size": 41.9, "mean_absolute_difference_in_changes_between_members_as_percent_of_their_mean_size": 120.2}}}]}